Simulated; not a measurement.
{"film": "hydrogenated amorphous silicon carbonitride (SiCN:H) with 39% H", "guest": "Cs", "charge": "+1", "method": "Plane-wave PAW DFT in our DFT code, at Γ, in fixed periodic cells with one added atom of the guest. Many starts were proposed by a learned potential, and r²SCAN found every structure here, with a cutoff of 330 eV, coarse grids and a held total spin. Energies are single points at those structures, with a free spin and the program's search for lower electronic states, in r²SCAN, r²SCAN+rVV10 and PBEsol at 570 eV, and in HSE06 and DD-PBE0 at 510 eV. (The cutoffs are smooth, and the program's warnings quote their upper ends, 10% higher.) Another method may prefer another site, spin or path than r²SCAN's. DD-PBE0 is PBE0 with 1/ε∞ of exact exchange, here 0.3. A full shell with a wide gap was tested for a magnetic state only in r²SCAN. There is no spin–orbit coupling, and no thermal or zero-point term. A cell's highest filled and lowest empty Kohn–Sham levels are given where they lie at the guest, shifted for its images, which can put them outside the gap.", "cells": "The film is modelled by 5 periodic cells, with no surface, which were chosen from 12 for a low energy and a wide gap. Each was built from chosen groups, with no dangling bond, by Wooten, Winer and Weaire's bond switching on our own rough springs, at a chosen 1.9 g/cm³, so its chemistry is assumed, and a deposited film has more defects. The learned potential PET-MAD-S 1.6 then relaxed each, with or without a brief anneal, and kept whichever of 50 or more local disturbances lowered it, and r²SCAN+rVV10 relaxed it to zero stress. This record uses 4 of them.", "check_against_measurements": "This film and charge haven't been checked. In the method's main check, which it missed, singly charged ions' barriers in SiO₂ and As₂Se₃ were about a quarter too low. Six looser comparisons were from 56% too low to 31% too high, and four disputed or doubtful measurements were missed by factors of 2 to 9.", "known_errors": "Cells' barriers scatter by a median 21% of their mean. A missed chain leaves a barrier too high, and a missed site too low. Searched twice as hard from another seed, 11 barriers under 2.8 eV moved by a mean of 7% (37% at worst). Higher ones are usually too high: 11 moved by a mean of 12% (39% at worst), mostly downwards. The RPA, at r²SCAN's structures, differed from 113 full shells' barriers by a mean of 4%, and VASP's r²SCAN from 14 barriers by 1%. In cells four times as large, 9 barriers at charge +1 moved by a mean of 1.4%, and 3 other saddles weren't found again. Real films have rarer and deeper traps, and other defects, than a few small cells do.", "film_alone": {"atoms_in_a_cell": {"Si": 36, "N": 22, "C": 28, "H": 54}, "density_g_per_cm3": 1.89, "r²SCAN_permittivity_at_Γ_as_a_median_of_three_cells": {"static": 4.92, "optical": 3.31}, "gap_at_Γ_eV": {"r²SCAN": 4.04, "r²SCAN+rVV10": 3.95, "PBEsol": 3.52, "HSE06": 4.76, "DD-PBE0": 5.89}}, "definitions": "A cell's barrier is the highest top on the lowest chain of hops found that takes the guest from its lowest site to a site at least 10 Å away, and counts from the lowest site. The search, in r²SCAN, pulled the guest from the low sites in many directions, ran elastic bands between some of them, converged the saddles that mattered, and relaxed to both sides of each. The other methods were run only at the first site and r²SCAN's one or two highest tops, so they can miss their own highest. It's that atom's own barrier, with no field and no other defect. The charge is the whole cell's, and the barrier has no correction for its images. The film's strain energy is that of its atoms as they stand, with the guest taken away, over the untouched film. Its lasting change compares the last site with the first, each emptied and relaxed. Two of the film's atoms count as bonded up to 0.33 Å over their covalent radii's sum, unless both are Si, Ge, B or P and they share two or more N, O or C neighbours. A bond is listed as broken or made only if their distance also changes by over 0.5 Å, and a metal's contacts with metals, Si or Ge aren't listed.", "this_charge's_mean_energy_over_the_stablest_at_mid-gap_eV": {"r²SCAN": 0.0, "HSE06": 0.0}, "mean_barrier_eV": {"r²SCAN": 1.08, "r²SCAN+rVV10": 1.08, "PBEsol": 0.93, "HSE06": 1.03, "DD-PBE0": 1.02}, "methods_spread_percent_of_r²SCAN's": 14, "methods_agree_on_the_cells'_order": true, "rates": {"about": "log₁₀ of the rate a second of such a move, from each method's mean barrier, with an assumed prefactor of 10¹³ a second, no field, and the film and the charge unchanged. An error of 0.2 eV is 1.5 powers of ten at 400 °C.", "100 °C": {"r²SCAN": -1.6, "r²SCAN+rVV10": -1.6, "PBEsol": 0.4, "HSE06": -0.9, "DD-PBE0": -0.8, "r²SCAN's_slowest_and_fastest_cells": [-5.3, 4.6]}, "400 °C": {"r²SCAN": 4.9, "r²SCAN+rVV10": 4.9, "PBEsol": 6.0, "HSE06": 5.3, "DD-PBE0": 5.4, "r²SCAN's_slowest_and_fastest_cells": [2.9, 8.3]}}, "by_cell": {"cell 1": {"search": "108 pulls and 4 bands met 21 sites and 4 converged saddles, in 4,172 force calls, of which the last 3,619 gained little or nothing.", "barrier_eV": {"r²SCAN": 0.62, "r²SCAN+rVV10": 0.6, "PBEsol": 0.54, "HSE06": 0.67, "DD-PBE0": 0.66}, "r²SCAN": {"lowest_site": {"film's_bonds_changed": "none", "neighbours_Å": "H 2.94, H 2.96, H 3.02, H 3.09, H 3.10, H 3.24, H 3.25, H 3.26", "guest's_Bader_charge_e": 0.9, "cell's_moment_μB": 0, "film's_strain_energy_eV": 0.18, "atoms_within_3.6_Å_of_the_guest_xyz": "H 1.23 2.65 0.36; H -2.83 -0.41 0.73; H -2.32 -0.50 -1.87; H 0.15 -1.55 2.67; H 1.31 1.38 2.45; H 3.17 -0.31 -0.60; H 2.32 -1.46 1.74; H -2.58 1.92 -0.55; N -2.04 2.63 -0.05; H -1.98 -2.62 -0.98"}, "highest_top": {"distance_from_the_lowest_site_Å": 8.9, "film's_bonds_changed_since_then": "none", "neighbours_Å": "H 2.75, H 2.80, H 2.86, H 2.91, H 3.03, H 3.14, H 3.22, H 3.23", "guest's_Bader_charge_e": 0.9, "cell's_moment_μB": 0, "film's_strain_energy_eV": 0.61, "atoms_within_3.6_Å_of_the_guest_xyz": "H -1.78 0.14 -2.09; H 2.32 -1.27 0.91; H -2.07 1.96 0.29; H 0.97 -2.03 1.84; H -1.91 -2.20 -0.84; H 2.34 2.02 -0.57; C 1.88 -2.21 1.26; H 2.26 1.95 1.21; H 1.15 3.01 0.30; C 2.16 2.60 0.34; C -2.66 2.22 -0.59; H 0.46 -3.07 -1.73"}, "hops": [{"top_eV": 0.62, "neighbours_at_the_top_Å": "H 2.75, H 2.80, H 2.86, H 2.91, H 3.03, H 3.14, H 3.22, H 3.23", "next_site_eV": 0.0, "neighbours_there_Å": "H 2.94, H 2.96, H 3.02, H 3.09, H 3.10, H 3.24, H 3.25, H 3.26", "guest_moves_Å": 11.6, "film's_largest_move_Å": 0.0, "lesser_sites_passed": 1}], "film's_bonds_changed_at_the_end": "none", "lasting_change_in_the_film_eV": 0.0}}, "cell 2": {"search": "115 pulls and 2 bands met 33 sites and 10 converged saddles, in 5,149 force calls, of which the last 4,018 gained little or nothing.", "barrier_eV": {"r²SCAN": 1.28, "r²SCAN+rVV10": 1.31, "PBEsol": 1.13, "HSE06": 1.2, "DD-PBE0": 1.19}, "r²SCAN": {"lowest_site": {"film's_bonds_changed": "none", "neighbours_Å": "H 2.80, H 2.81, H 2.88, H 2.92, H 2.95, H 3.01, H 3.06, H 3.18, N 3.30", "guest's_Bader_charge_e": 0.88, "cell's_moment_μB": 0, "film's_strain_energy_eV": 0.28, "atoms_within_3.6_Å_of_the_guest_xyz": "H -1.44 1.41 1.93; H -1.47 1.77 -1.61; H 0.31 -2.82 -0.51; H 2.56 -0.29 1.38; H 2.70 1.14 0.34; H -0.50 0.70 -2.89; H 2.39 0.72 -1.77; H -2.21 -1.51 1.72; H -2.83 1.38 -0.53; N 1.27 3.02 -0.46; C -2.31 2.20 -1.05; H 1.87 -0.69 -2.72; H 0.79 -2.67 1.90; C 3.14 0.61 1.18; H -3.32 -0.57 0.69; H 2.20 -2.51 0.82; H -1.44 -2.11 -2.37; C 2.14 0.37 -2.76; C -3.03 -0.79 1.72"}, "highest_top": {"distance_from_the_lowest_site_Å": 2.5, "film's_bonds_changed_since_then": "none", "neighbours_Å": "H 2.59, H 2.66, H 2.68, H 2.78, H 2.78, H 2.82, H 2.93, H 3.04, H 3.11", "guest's_Bader_charge_e": 0.88, "cell's_moment_μB": 0, "film's_strain_energy_eV": 0.79, "atoms_within_3.6_Å_of_the_guest_xyz": "H 1.10 2.00 -1.22; H 0.61 -1.38 2.18; H -1.87 -1.78 0.73; H 0.03 1.92 2.01; H -0.61 -2.71 -0.11; H 0.81 0.83 -2.57; H 1.36 0.82 2.46; C 0.71 1.87 -2.22; H -1.96 1.70 -1.60; C -1.69 -2.56 -0.02; H -1.40 -1.35 -2.44; H 1.67 2.23 1.42; C 1.09 1.86 2.27; H -1.04 -1.42 2.88; C 0.00 -1.76 2.99; Si -2.45 -2.05 -1.62"}, "hops": [{"top_eV": 1.28, "neighbours_at_the_top_Å": "H 2.59, H 2.66, H 2.68, H 2.78, H 2.78, H 2.82, H 2.93, H 3.04, H 3.11", "next_site_eV": 0.15, "neighbours_there_Å": "H 2.87, H 3.00, H 3.02, H 3.06, H 3.09, H 3.21", "guest_moves_Å": 5.3, "film's_largest_move_Å": 1.3, "lesser_sites_passed": 1}, {"top_eV": 0.61, "top_is": "the highest point of a pull or a band, as no saddle converged", "neighbours_at_the_top_Å": "H 2.82, H 2.87, H 2.97, H 3.02, H 3.04, H 3.32", "next_site_eV": 0.36, "neighbours_there_Å": "H 2.77, H 2.96, H 3.01, H 3.12, H 3.13, H 3.15, H 3.23, H 3.33", "guest_moves_Å": 2.2, "film's_largest_move_Å": 0.9}, {"top_eV": 0.55, "neighbours_at_the_top_Å": "H 2.58, H 2.64, H 2.81, H 2.84, H 2.99, N 3.21, H 3.25, N 3.27", "next_site_eV": 0.27, "neighbours_there_Å": "H 2.90, H 2.98, H 3.12, H 3.12, H 3.13, H 3.15, H 3.19, H 3.20, N 3.34", "guest_moves_Å": 1.4, "film's_largest_move_Å": 1.8, "lesser_sites_passed": 3}, {"top_eV": 0.49, "top_is": "the highest point of a pull or a band, as no saddle converged", "neighbours_at_the_top_Å": "H 2.81, H 2.90, H 2.91, H 2.93, H 3.01, H 3.07, H 3.10, H 3.15, H 3.26", "next_site_eV": 0.11, "neighbours_there_Å": "H 2.84, H 3.05, H 3.13, H 3.21, H 3.26, H 3.27, H 3.29", "guest_moves_Å": 3.0, "film's_largest_move_Å": 1.1, "lesser_sites_passed": 1}, {"top_eV": 0.78, "neighbours_at_the_top_Å": "H 2.64, H 2.70, H 2.71, H 2.73, H 2.75, H 2.78, H 2.85, H 3.05, H 3.26", "next_site_eV": 0.0, "neighbours_there_Å": "H 2.80, H 2.81, H 2.88, H 2.92, H 2.95, H 3.01, H 3.06, H 3.18, N 3.30", "guest_moves_Å": 6.1, "film's_largest_move_Å": 1.3, "lesser_sites_passed": 2}], "film's_bonds_changed_at_the_end": "none", "lasting_change_in_the_film_eV": 0.0}}, "cell 3": {"search": "149 pulls and 4 bands met 31 sites and 6 converged saddles, in 4,854 force calls, of which the last 3,615 gained little or nothing.", "barrier_eV": {"r²SCAN": 1.35, "r²SCAN+rVV10": 1.35, "PBEsol": 1.18, "HSE06": 1.28, "DD-PBE0": 1.26}, "r²SCAN": {"lowest_site": {"film's_bonds_changed": "none", "neighbours_Å": "H 2.72, H 2.74, H 2.91, H 2.97, H 2.99, H 3.17, N 3.35, N 3.41", "guest's_Bader_charge_e": 0.88, "cell's_moment_μB": 0, "film's_strain_energy_eV": 0.35, "atoms_within_3.6_Å_of_the_guest_xyz": "H 0.47 2.38 -1.23; H -2.37 -1.09 -0.85; H 1.34 -0.40 2.55; H 0.44 -2.41 -1.67; H -2.20 -0.09 2.03; H 1.42 2.71 0.25; N 0.49 -0.65 3.05; H 0.29 -2.73 1.57; C 0.89 3.16 -0.58; N 1.98 -0.50 -2.65; N 3.23 -1.08 -0.12"}, "highest_top": {"distance_from_the_lowest_site_Å": 5.1, "film's_bonds_changed_since_then": "none", "neighbours_Å": "H 2.42, H 2.44, H 2.61, H 2.77, H 2.89, H 3.05, N 3.45", "guest's_Bader_charge_e": 0.86, "cell's_moment_μB": 0, "film's_strain_energy_eV": 0.69, "atoms_within_3.6_Å_of_the_guest_xyz": "H -2.02 0.70 1.13; H -0.51 1.30 -2.00; H 2.23 -0.56 1.23; H 2.61 -0.80 -0.49; H -0.75 -2.70 0.70; C 2.64 -1.27 0.50; H -0.04 -2.10 2.22; C 0.06 -2.83 1.42; C -2.79 0.21 1.72; H -2.68 -0.88 1.70; N 1.32 3.13 0.57; Si -1.58 2.32 -2.01; N -1.59 3.06 -0.34; Si 1.77 -2.94 0.64; H 2.44 1.56 -2.13"}, "hops": [{"top_eV": 1.35, "neighbours_at_the_top_Å": "H 2.42, H 2.44, H 2.61, H 2.77, H 2.89, H 3.05, N 3.45", "next_site_eV": 0.08, "neighbours_there_Å": "H 2.74, H 2.79, H 2.83, H 2.88, H 2.98, N 3.18, H 3.22, H 3.22, H 3.27", "guest_moves_Å": 8.7, "film's_largest_move_Å": 1.0, "lesser_sites_passed": 3}, {"top_eV": 0.32, "neighbours_at_the_top_Å": "H 2.59, H 2.70, N 3.10, H 3.12, N 3.25, H 3.33", "next_site_eV": 0.0, "neighbours_there_Å": "H 2.72, H 2.74, H 2.91, H 2.97, H 2.99, H 3.17, N 3.35, N 3.41", "guest_moves_Å": 3.0, "film's_largest_move_Å": 1.0}], "film's_bonds_changed_at_the_end": "none", "lasting_change_in_the_film_eV": 0.0}}, "cell 4": {"search": "120 pulls and 4 bands met 52 sites and 19 converged saddles, in 6,329 force calls, of which the last 4,035 gained little or nothing.", "barrier_eV": {"r²SCAN": 1.05, "r²SCAN+rVV10": 1.06, "PBEsol": 0.88, "HSE06": 0.98, "DD-PBE0": 0.97}, "r²SCAN": {"lowest_site": {"film's_bonds_changed": "none", "neighbours_Å": "H 2.67, H 2.76, H 2.82, H 2.92, H 3.07, H 3.10, N 3.12, H 3.15, N 3.35, N 3.64", "guest's_Bader_charge_e": 0.87, "cell's_moment_μB": 0, "film's_strain_energy_eV": 0.34, "atoms_within_3.6_Å_of_the_guest_xyz": "H -1.44 -1.27 1.85; H 0.94 1.14 -2.33; H 0.88 -1.00 -2.49; H 0.12 2.17 1.95; H 0.07 -0.99 2.78; H 2.29 -0.61 1.94; H 1.16 -2.44 -1.49; H -1.04 1.09 2.71; N -1.64 1.02 -2.46; H 2.66 1.04 1.35; C -0.81 -1.63 2.66; C 0.71 -2.06 -2.41; C -0.88 2.13 2.40; N -1.92 -2.59 -0.90; C 3.08 0.05 1.56; H 3.44 -0.38 0.61; Si -0.16 1.20 -3.34"}, "highest_top": {"distance_from_the_lowest_site_Å": 8.5, "film's_bonds_changed_since_then": "none", "neighbours_Å": "H 2.36, H 2.46, H 2.56, H 2.86, N 2.89, H 3.06, N 3.16, H 3.17", "guest's_Bader_charge_e": 0.85, "cell's_moment_μB": 0, "film's_strain_energy_eV": 0.67, "atoms_within_3.6_Å_of_the_guest_xyz": "H 2.32 0.15 -0.40; H -1.93 0.23 -1.49; H 2.09 -0.43 1.40; H -2.11 -1.80 -0.67; N -1.49 -0.97 2.28; H 1.24 0.37 2.66; H 1.35 2.23 -1.60; C -2.25 1.24 -1.71; H -1.26 -1.94 2.11; N -2.73 1.13 1.11; H 0.73 -2.69 -1.50; C 2.10 -0.26 2.47; Si -2.95 -0.58 1.45; C -3.06 -1.61 -0.16; Si -1.10 2.72 -1.86; C 0.66 2.43 -2.42"}, "hops": [{"top_eV": 0.81, "neighbours_at_the_top_Å": "H 2.45, H 2.63, H 2.74, H 2.83, H 3.01, N 3.04", "next_site_eV": 0.08, "neighbours_there_Å": "H 2.86, H 2.88, H 2.99, H 3.05, H 3.07, H 3.09, H 3.28", "guest_moves_Å": 4.7, "film's_largest_move_Å": 1.4}, {"top_eV": 0.56, "neighbours_at_the_top_Å": "H 2.65, H 2.82, H 2.87, H 2.88, H 2.92, H 2.92, N 3.05", "next_site_eV": 0.2, "neighbours_there_Å": "H 2.77, H 2.95, H 3.01, H 3.05, H 3.08, H 3.12, H 3.12, H 3.16, H 3.28, N 3.41, N 3.58", "guest_moves_Å": 4.2, "film's_largest_move_Å": 1.3, "lesser_sites_passed": 2}, {"top_eV": 0.33, "neighbours_at_the_top_Å": "H 2.75, H 2.75, H 2.96, H 3.02, H 3.06, H 3.12, H 3.16, H 3.19, H 3.21, N 3.37, N 3.42", "next_site_eV": 0.08, "neighbours_there_Å": "H 2.67, H 2.80, H 2.83, H 2.98, N 3.00, H 3.04, H 3.05, N 3.28, N 3.49", "guest_moves_Å": 1.9, "film's_largest_move_Å": 2.1, "lesser_sites_passed": 3}, {"top_eV": 1.05, "neighbours_at_the_top_Å": "H 2.36, H 2.46, H 2.56, H 2.86, N 2.89, H 3.06, N 3.16, H 3.17", "next_site_eV": 0.25, "neighbours_there_Å": "H 2.79, H 2.88, H 2.92, H 2.92, H 2.94, H 3.12, H 3.15, H 3.18, H 3.25", "guest_moves_Å": 4.9, "film's_largest_move_Å": 2.3, "lesser_sites_passed": 1}, {"top_eV": 0.55, "neighbours_at_the_top_Å": "H 2.79, H 2.85, H 2.86, H 2.89, H 2.91, H 2.97, H 3.07", "next_site_eV": 0.29, "neighbours_there_Å": "H 2.78, H 2.83, H 2.87, H 2.98, H 3.04, H 3.13, H 3.25", "guest_moves_Å": 3.5, "film's_largest_move_Å": 1.4}], "film's_bonds_changed_at_the_end": "none", "lasting_change_in_the_film_eV": 0.0}}}, "doubts": ["Some of these results are doubtful; see the notes after them."], "notes_on_the_results": {"doubts": ["In cell 2 a clearly lower chain goes 9.5 Å, so the barrier depends much on the distance that is asked."]}, "run_times": ["further relaxations at one charge, in r²SCAN at the searches' cutoff, in our DFT code, 4 runs (141 atoms): 489 to 987 s each on 8 vCPUs (AMD EPYC).", "a stretch of the search for hops, in r²SCAN at the searches' cutoff, in our DFT code, 6 runs (141 atoms): 2,540 to 7,606 s each on 16 vCPUs (AMD EPYC, AMD EPYC 9755, Intel Xeon).", "single points in r²SCAN, with the search for lower states, in our DFT code, 12 runs (140 to 141 atoms): 73 to 777 s each on 8 vCPUs (AMD EPYC, AMD EPYC 9755, Intel Xeon).", "single points in r²SCAN, then r²SCAN+rVV10, then PBEsol, with the search for lower states, in our DFT code, 8 runs (141 atoms): 61 to 136 s each on 8 vCPUs (AMD EPYC, AMD EPYC 9755, Intel Xeon).", "single points in HSE06, then DD-PBE0, with the search for lower states, in our DFT code, 6 runs (141 atoms): 114 to 309 s each on 16 vCPUs (AMD EPYC, AMD EPYC 9755, Intel Xeon, Intel Xeon 6975P-C).", "relaxations of the film with the guest taken out, in r²SCAN at the searches' cutoff, in our DFT code, 4 runs (140 atoms): 386 to 477 s each on 4 vCPUs (Intel Xeon).", "single points in HSE06, then DD-PBE0, with the search for lower states, in our DFT code, 2 runs (141 atoms): 19 to 25 s each on one H100."]}